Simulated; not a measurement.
{"formula": "La2NiRuO6", "space_group": "P2_1/c", "property": "surface energy and band edges", "of": {"face": "(0 0 1)", "terminations": ["2 O, with NiRu at 0.35 Å beneath it as cut", "La2O2, with 2 O at 1.62 Å beneath it as cut"]}, "method": {"name": "r²SCAN on a slab, with HSE06 for the band edges that are marked so", "program": "dft", "known_error": "Magnets with a gap are untested, and on ten faces of other crystals ionisation energies were on average 0.8 eV too low in r²SCAN and 0.4 eV off in HSE06, and up to 1.7 and 1.1 too low."}, "notes": ["Those differ slightly, which adds to the error of any difference between the runs, and can by itself fail a check.", "The slab was started in the crystal's magnetic order, and no other was tried at the face.", "The moments are sizes, for each element's outermost atoms, however deep those lie. Each is within a sphere whose radius is about 0.4 of its atom's shortest bond, so a change in that bond at the face changes the value by that alone.", "The cut breaks 19.3 La–O (2.42 to 2.77 Å), 3.2 Ni–O (2.04 Å) and 3.2 Ru–O (2.00 Å) bonds per nm², for the two new faces together.", "The slab's two sides differ, so its energy and stress are their means, and any pair of numbers is in the order of the terminations.", "The slab's atoms weren't shaken in DFT, so any distortion that orders the orbitals at the face may have been missed. In our tests with a U on six faces whose ions have a choice of orbitals, shaking lowered two surface energies, by 12 and 23%.", "The slab is bare and stoichiometric. A learned potential (PET-OMat) chose its cut and starting positions, from which r²SCAN relaxed it, with its middle held. A reconstruction may have been missed.", "The remaining notes are on the crystal's structure and ground state.", "r²SCAN can choose the wrong magnetic order, or give one to a crystal that really has none."], "caution": "Some of these results are doubtful; see the notes after them.", "structure": {"cell": {"a": 5.589, "b": 5.574, "c": 9.643, "beta": 125.31}, "sites": [["La", "4e", 0.2592, 0.0515, 0.7509], ["Ni", "2a", 0, 0, 0], ["Ru", "2d", 0.5, 0, 0.5], ["O", "4e", 0.1685, 0.0069, 0.2526], ["O", "4e", 0.2488, 0.7002, 0.041], ["O", "4e", 0.3428, 0.2109, 0.0477]], "relaxed_in": "r²SCAN", "starting_structure": "a measured one from the Crystallography Open Database", "slab": {"atoms": 60, "thickness_A": 23.6, "surface_cell": {"a": 5.59, "b": 5.57, "gamma": 90.0}}}, "values": {"mean_surface_energy_J_per_m2": 1.52, "ionisation_energy_eV": [4.78, 2.3], "electron_affinity_eV": [4.56, 2.08], "ionisation_energy_hse06_eV": [5.35, 3.26], "electron_affinity_hse06_eV": [3.7, 1.6], "mean_tensile_surface_stress_averaged_over_directions_N_per_m": 1.5, "outer_atoms_move_out_from_slab_middle_A": [{"O": {"least": -0.25, "greatest": -0.15}}, {"O": {"least": 0.13, "greatest": 0.23}, "La": -0.21}], "moment_within_spheres_of_topmost_atoms_μB": [{"Ru": 1.24, "Ni": 1.52}, {"Ru": 0.56, "Ni": 1.57}], "their_moment_within_spheres_in_the_crystal_μB": [{"Ru": 1.07, "Ni": 1.57}, {"Ru": 1.07, "Ni": 1.57}]}, "ground_state": {"method": "r²SCAN", "program": "dft", "energy_above_hull_meV_per_atom": 0, "magnetic_order": "ferrimagnetic"}, "notes_on_the_results": {"notes": ["HSE06 changes the step in potential across the face by 0.4 eV, far more than usual, so its band edges are less sure.", "In r²SCAN+U (U = 2.4 eV on Ni) the crystal has a gap of 0.26 eV. Here it's relaxed and cut without the U, which our slabs keep only for closed shells, or for magnets with a clear gap. The slab's d or f electrons may still have settled in other orbitals than the crystal's, which isn't checked directly.", "The remaining notes are on the crystal's structure and ground state.", "Against the structure on which the magnetic orders were first compared, the lowest one's relaxation strains the crystal by up to 1.1% and shifts atoms by up to 0.08 Å.", "Without a U, the gap in r²SCAN of a compound with moments on an open d shell can be several times too narrow.", "The ground state leaves out spin–orbit coupling, which is strong on Ru, and can change or remove the moments, and with them the order and any gap."]}, "run_times": {"this_property": ["The learned potential PET-OMat, first guess at the structure, which DFT may not use (20 atoms): 7 s on 4 vCPUs (AMD EPYC).", "The learned potential PET-OMat, screening and relaxations of candidate slabs, 3 runs (at most 96 atoms): from 84 s (1 face) to 4.0 min (14 faces) on 16 vCPUs, summing to 7.2 min.", "r²SCAN relaxation in a fixed cell, 8 runs (spin-polarised, cell with vacuum): from 1.9 min (40 atoms, 12 k-points, 9 steps) to 4.3 min (120 atoms, 6 k-points, 7 steps) on 16 vCPUs (AMD EPYC), summing to 25 min.", "r²SCAN single point, 17 runs (spin-polarised): from 28 s (40 atoms, 9 k-points, cell with vacuum) to 6.8 min (60 atoms, 36 k-points, cell with vacuum) on 16 vCPUs (AMD EPYC), summing to 42 min.", "r²SCAN single point with band energies, 5 runs (spin-polarised): from 12 s (20 atoms, 72 k-points, bands at 1 k-point) to 9.6 min (120 atoms, 12 k-points, bands at 17 k-points, cell with vacuum) on 16 vCPUs (AMD EPYC), summing to 29 min.", "r²SCAN single point with band energies (20 atoms, 36 k-points, bands at 1 k-point, spin-polarised): 23 s on 4 vCPUs (AMD EPYC).", "HSE06 single point with band energies (20 atoms, 36 k-points, bands at 2 k-points, spin-polarised): 2.1 min on 16 vCPUs (AMD EPYC).", "HSE06 single point, unfinished, 2 runs (80 atoms, 6 k-points, spin-polarised, cell with vacuum): 5.0 h each on 32 vCPUs (AMD EPYC).", "r²SCAN single point (60 atoms, 100 k-points, spin-polarised, cell with vacuum): 2.1 h on 16 vCPUs (AMD EPYC).", "HSE06 single point, 2 runs (40 atoms, 9 k-points, spin-polarised, cell with vacuum): 44 to 84 min each on 16 vCPUs (AMD EPYC).", "Together these used 416 vCPU-hours.", "These runs were for 4 cuts of its faces together."]}}